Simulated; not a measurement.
{"formula": "LiTi3Nb(PO4)6", "space_group": "R3", "property": "orbital make-up of the electronic states", "method": {"name": "r²SCAN, with Löwdin's projections of the states", "program": "our DFT code", "known_error": "In our tests on 61 crystals, our DFT code and VASP agreed within 0.05 eV on a centre and 1 point on a share nine times in ten, but another choice of orbitals often changes a share by 10 to 60% of itself, and typically moves a centre by 0.1 eV, or by 0.3 for an early metal's d and 0.7 for a metal's p."}, "notes": ["Our DFT code projects the states on free atoms' orbitals, made orthogonal by Löwdin's method, and our own script averages over energy, so counts and shares are approximate.", "A shell's centre is the mean energy of the middle 80% of its filled states, over all its element's atoms, and its marks are the means around their 10% and 90% points. Its count includes its share of the bonds, so a formally empty shell has one too.", "What a shell has below the lowest energy that is counted, as in the 2s bands of N, O and F, is left out, so its count can be short.", "Energies are from the valence-band top, and states are counted down to −12 eV. A shell may have gaps between its marks, so its centre is a mean and needn't be a level. Weight in a distant band can pull a mark far out, and the centre too.", "The shares of the highest filled and the lowest empty state are means over any states that are degenerate with them. Those within 0.3 eV can differ, since a flatter band nearby can outweigh that state.", "The rest of the states lies in shells that aren't named, such as most elements' outer s, or in no orbital, as between the atoms. Most metals' empty p shells aren't projected on, so their neighbours' counts and shares take in part of that weight.", "The remaining notes are on the crystal's structure and ground state.", "In a wide-gap oxide of Ti, V, Nb, Ta, Mo or W, the gap in r²SCAN is typically 0 to 15% below the measured edge of absorption, by our tests."], "values": {"filled_shells": {"Ti 3d": {"electrons_per_atom": 1.9, "centre_eV": -3.9, "lower_mark_eV": -7.0, "upper_mark_eV": -1.3}, "Nb 4d": {"electrons_per_atom": 2.5, "centre_eV": -4.78, "lower_mark_eV": -8.6, "upper_mark_eV": -1.8}, "P 3p": {"electrons_per_atom": 1.0, "centre_eV": -5.18, "lower_mark_eV": -6.5, "upper_mark_eV": -2.3}, "O 2p": {"electrons_per_atom": 5.0, "centre_eV": -2.92, "lower_mark_eV": -6.5, "upper_mark_eV": -0.5}}, "shares_within_0.3_eV_of_the_valence_band_top_percent": {"O 2p": 98, "Ti 3d": 1, "the rest": 1}, "shares_within_0.3_eV_of_the_conduction_band_bottom_percent": {"Ti 3d": 67, "O 2p": 13, "Nb 4d": 12, "P 3p": 3, "the rest": 4}, "shares_of_the_highest_filled_state_percent": {"O 2p": 98, "Ti 3d": 1, "the rest": 1}, "shares_of_the_lowest_empty_state_percent": {"Ti 3d": 77, "O 2p": 10, "Nb 4d": 5, "P 3p": 3, "the rest": 4}}, "structure": {"cell": {"a": 8.542, "c": 21.739}, "sites": [["Li", "3a", 0, 0, 0.0136], ["Ti", "3a", 0, 0, 0.1407], ["Ti", "3a", 0, 0, 0.3557], ["Ti", "3a", 0, 0, 0.6347], ["Nb", "3a", 0, 0, 0.8521], ["P", "9b", 0.0079, 0.2917, 0.7414], ["P", "9b", 0.0014, 0.7189, 0.2468], ["O", "9b", 0.0071, 0.818, 0.1871], ["O", "9b", 0.0478, 0.208, 0.4032], ["O", "9b", 0.0058, 0.8197, 0.9075], ["O", "9b", 0.0466, 0.2046, 0.6871], ["O", "9b", 0.1451, 0.4792, 0.4678], ["O", "9b", 0.1747, 0.7112, 0.9685], ["O", "9b", 0.1797, 0.7212, 0.2526], ["O", "9b", 0.1624, 0.4875, 0.7461]], "relaxed_in": "r²SCAN", "starting_structure": "a calculated one from the Materials Project"}, "ground_state": {"method": "r²SCAN", "program": "our DFT code", "energy_above_hull_meV_per_atom": 9, "magnetic_order": "none"}, "run_times": {"this_property": ["Our DFT code, r²SCAN single point with density of states (35 atoms, 4×4×4 k-mesh, 8×8×8 k-mesh for the density of states): 3.9 min on 16 vCPUs (Intel Xeon)."]}}